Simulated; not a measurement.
{"formula": "C14H21N3OS", "space_group": "P-1", "property": "band gap", "method": {"name": "HSE06, without phonons or spin–orbit coupling, but for the values that name the coupling", "program": "dft", "known_error": "In our tests on crystals of molecules or rare-gas atoms, HSE06's gap was 2 to 4.6 eV narrower than our G₀W₀'s and 3.8 narrower than one measured band gap, though 0.3 above one edge of absorption."}, "notes": ["Coordinates of k are in the reciprocal axes of the conventional cell."], "structure": {"cell": {"a": 5.495, "b": 10.546, "c": 12.741, "alpha": 97.91, "beta": 98.06, "gamma": 95.67}, "sites": [["C", "2i", 0.0272, 0.1848, 0.4829], ["C", "2i", 0.0869, 0.7837, 0.9602], ["C", "2i", 0.1705, 0.0174, 0.7619], ["C", "2i", 0.1859, 0.1493, 0.7966], ["C", "2i", 0.2374, 0.7853, 0.5464], ["C", "2i", 0.2555, 0.6427, 0.5125], ["C", "2i", 0.3312, 0.8239, 0.6673], ["C", "2i", 0.3458, 0.9661, 0.7047], ["C", "2i", 0.3521, 0.6045, 0.1027], ["C", "2i", 0.3766, 0.2338, 0.7744], ["C", "2i", 0.4014, 0.4663, 0.7379], ["C", "2i", 0.4049, 0.376, 0.8214], ["C", "2i", 0.4501, 0.8167, 0.285], ["C", "2i", 0.4662, 0.9484, 0.3193], ["H", "2i", 0.0446, 0.0834, 0.4575], ["H", "2i", 0.0211, 0.9533, 0.7807], ["H", "2i", 0.0339, 0.5887, 0.9072], ["H", "2i", 0.0897, 0.2067, 0.5695], ["H", "2i", 0.048, 0.1872, 0.8412], ["H", "2i", 0.1538, 0.2426, 0.4438], ["H", "2i", 0.1431, 0.5841, 0.5564], ["H", "2i", 0.2002, 0.9685, 0.0362], ["H", "2i", 0.187, 0.6129, 0.4269], ["H", "2i", 0.2085, 0.7712, 0.7118], ["H", "2i", 0.2228, 0.448, 0.6856], ["H", "2i", 0.2544, 0.3904, 0.8679], ["H", "2i", 0.2981, 0.7529, 0.302], ["H", "2i", 0.3275, 0.986, 0.3638], ["H", "2i", 0.3589, 0.8419, 0.5041], ["H", "2i", 0.4188, 0.8615, 0.0513], ["H", "2i", 0.43, 0.5671, 0.7756], ["H", "2i", 0.446, 0.6203, 0.5282], ["H", "2i", 0.4537, 0.5489, 0.3111], ["H", "2i", 0.4632, 0.3292, 0.0163], ["H", "2i", 0.485, 0.2072, 0.3147], ["O", "2i", 0.1514, 0.5714, 0.1286], ["N", "2i", 0.1628, 0.6652, 0.9404], ["N", "2i", 0.2466, 0.8774, 0.0201], ["N", "2i", 0.3707, 0.6371, 0.0037], ["S", "2i", 0.2018, 0.1936, 0.0949]], "relaxed_in": "r²SCAN+rVV10", "starting_structure": "a measured one from the Crystallography Open Database"}, "values": {"band_gap_eV": 4.87, "gap_type": "indirect, but nearly direct", "valence_top_at": "Γ", "conduction_bottom_at": "zone-boundary point k = (−0.5, 0.5, 0.5)", "least_direct_gap_eV": 4.88, "least_direct_gap_at": "zone-boundary point k = (−0.5, 0.5, 0.5)", "band_gap_with_spin_orbit_eV": 4.87}, "ground_state": {"method": "r²SCAN+rVV10", "program": "dft", "energy_above_hull_meV_per_atom": 132, "band_gap_eV": 3.96, "magnetic_order": "none"}, "notes_on_the_results": {"notes": ["Spin–orbit coupling doesn't change the gap in r²SCAN on this structure, and so is taken not to change HSE06's."]}, "run_times": {"this_property": ["HSE06 single point with band energies (80 atoms, 12 k-points, bands at 6 k-points): 54 s on 32 vCPUs (Intel Xeon).", "r²SCAN single point, 2 runs (80 atoms): 15 s (16 k-points) and 24 s (63 k-points) on 16 vCPUs.", "r²SCAN single point with band energies, 3 runs (80 atoms, 16 k-points): from 14 s (bands at 15 k-points) to 25 s (bands at 80 k-points) on 16 vCPUs (AMD EPYC), summing to 56 s.", "r²SCAN+SOC single point with band energies (80 atoms, 16 k-points, with a search for the band edges over many further k-points): 33 s on 16 vCPUs (AMD EPYC).", "Together these used 63 vCPU-minutes.", "Of these, the runs added for a study of the band edges with spin–orbit coupling (methods run: r²SCAN, r²SCAN+SOC) used 34 vCPU-minutes.", "A calculation may also rest on runs that weren't added for it."]}}